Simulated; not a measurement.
{"formula": "YCu5Au7", "space_group": "Imm2", "property": "plasma frequency and Fermi velocity", "method": {"name": "r²SCAN", "program": "The DFT code and BoltzTraP2 26.3.1", "known_error": "In our tests on 28 metals, its plasma frequencies missed the measured ones by 13% in the median and were mostly too high, most of all in the magnets Fe and FeSn, at 1.7 and 2.6 times the measured."}, "notes": ["BoltzTraP2 interpolated the bands from 1220 irreducible k-points. The sums over the Fermi surface are at 300 K, without spin–orbit coupling. The plasma frequency is Drude's, unscreened. All electrons are taken to have one mean free path λ, which isn't calculated. Correlations that make electrons heavier are left out."], "structure": {"cell": {"a": 5.17, "b": 8.994, "c": 9.017}, "sites": [["Y", "2a", 0, 0, 0], ["Cu", "2b", 0, 0.5, 0.2603], ["Cu", "8e", 0.2485, 0.2545, 0.2423], ["Au", "2a", 0, 0, 0.3398], ["Au", "2a", 0, 0, 0.6674], ["Au", "2b", 0, 0.5, 0.7198], ["Au", "4d", 0, 0.2999, 0.4869], ["Au", "4d", 0, 0.3394, 0.9972]], "relaxed_in": "r²SCAN", "starting_structure": "a calculated one from the Alexandria database"}, "values": {"plasma_frequency_eV": 4.92, "rms_fermi_velocity_1e5_m_per_s": 7.13, "resistivity_times_mean_free_path_1e-16_ohm_m2": 15.4, "lowest_plasma_frequency_eV": 4.39, "highest_plasma_frequency_eV": 5.2, "resistivity_times_mean_free_path_along_best_axis_1e-16_ohm_m2": 14.4, "resistivity_times_mean_free_path_along_worst_axis_1e-16_ohm_m2": 17.7}, "ground_state": {"method": "r²SCAN", "program": "dft", "energy_above_hull_meV_per_atom": 6, "magnetic_order": "none"}, "notes_on_the_results": {"notes": ["The plasma frequency is 5.20 eV along c, 5.12 along b and 4.39 along a, with a root mean square of 4.92. On their own k-mesh, these sums have 0.29 states per eV and atom at the Fermi level.", "The resistivity times λ is 14.4 × 10⁻¹⁶ Ω m² along b, 14.6 along c and 17.7 along a, with a harmonic mean of 15.4."]}, "run_times": {"this_property": ["r²SCAN single point with band energies, 8 runs (13 atoms, 256 k-points): from 13 s (bands at 71 k-points) to 81 s (bands at 610 k-points) on 16 vCPUs, summing to 6.4 min.", "BoltzTraP2, band interpolation and Boltzmann transport, 4 runs (13 atoms): from 6 s (6 bands, 71 irreducible k-points) to 12 s (7 bands, 1,220 irreducible k-points) on 4 vCPUs (Intel Xeon), summing to 34 s.", "Together these used 1.7 vCPU-hours."]}}